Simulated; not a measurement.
{"material": "amorphous SiO₂/largely crystalline HfO₂ with an oxide layer of 50% La and 50% Lu, at 10.9×10¹⁴ cations/cm²", "family": "thinner and thicker dipole layers between amorphous silica and largely crystalline hafnia", "design": {"dopant": "La", "codopant": "Lu", "share": 50, "cations": 12}, "added_cations_1e14_per_cm2": {"La": 5.44, "Lu": 5.44}, "method": "Learned potentials made this structure. NEP89 quenched the two films, and PET-MAD relaxed them, and then, with every mass set to 25 u, melted the middle of the stack at 5000 K, held it at 3200 K for 4.5 ps, cooled it to 1400 K in 9 ps and then to 100 K, and relaxed it. r²SCAN at 500 eV (PAW, Γ point, dipole correction) then relaxed it for up to 12 steps, towards 0.12 eV/Å. Atoms tagged 0 stayed where the potentials put them, and those tagged 2 moved as one body. The undoped stacks' and crystalline oxides' values were calculated beforehand in the DFT code, with the same PAW files. A threshold shift is the vacuum step of a blank, which is the same stack with a layer of HfO₂, less this stack's. The blank's layer has as many cations as this one. What HSE06 adds to the blank is taken from a blank with eight. No cell was tested for whether bonds still join the silica to the hafnia.", "check_against_measurements": "At this dose the method failed its check. With La, Al and Y, mean shifts from the blank were 0.37 V off, where predicting no shift gives 0.29, though the three came out in the measured order. From the stack with no layer, which wasn't the check's zero, they were 0.20 V off. The measured values were interpolated or scaled from other doses, and the other elements and quantities are unchecked at this one. Measured with La alone, in other stacks: −55 mV for each 10¹⁴/cm² (Suarez-Segovia et al., IEEE Electron Device Letters), and −0.35 V from a cap of unknown dose (Sato et al., VLSI Symposium 2008). No measured shift was compared for Lu.", "limits": "There is no silicon channel, gate metal or fixed charge, and the layer was put at the interface by hand. The potentials have no explicit long-range electrostatics. PET-MAD's energies favour large dipoles more than r²SCAN's do, so it probably exaggerates differences between layers. The slab's free faces can set its gap. The melt's height is fixed by an assumed volume for each oxide, which the added thickness mostly repeats.", "note": "This is one small glass. Its step scatters from glass to glass by 0.6 to 1.2 V, depending on the layer, so only the mean of many is a prediction. A state's shares are as the DFT code divides it among the atoms, and another division would give other shares.", "zero_of_the_shifts": "The blank only adds HfO₂ to HfO₂, which should shift nothing, yet its vacuum step lies 0.41 ± 0.05 V from that of the stack with no layer, for an unknown cause. So the zero of these shifts is unsure by about that much, and those from the blank were mostly more negative than the measured ones.", "threshold_shift_of_all_cells_V": {"mean": -0.626, "standard_error": 0.07, "cells": 127, "mean_from_the_stack_with_no_layer": -0.213}, "r2SCAN": {"vacuum_step_hafnia_less_silica_eV": -1.619, "slab_gap_eV": 3.493, "highest_filled_state_shares": {"O": 0.87, "Si": 0.0, "Hf": 0.0, "La": 0.04, "Lu": 0.08}, "lowest_empty_state_shares": {"O": 0.43, "Si": 0.0, "Hf": 0.52, "La": 0.04, "Lu": 0.01}, "threshold_shift_V": 0.476, "largest_force_left_eV_per_angstrom": 0.037, "dopants": {"La": {"effective_coordination_number": 5.07, "oxygen_bond_angstrom": 2.432, "share_of_its_oxygens_on_Si": 0.29, "share_of_its_oxygens_on_Hf": 0.64}, "Lu": {"effective_coordination_number": 5.29, "oxygen_bond_angstrom": 2.213, "share_of_its_oxygens_on_Si": 0.52, "share_of_its_oxygens_on_Hf": 0.41}}, "Si_O_Si_bridges": 42, "oxygens_on_one_Si": 14, "O_O_bonds": 0}, "structure_from_the_learned_potentials": {"cell_angstrom": [10.5, 10.5, 31.0], "elements": "O O O O O O Si O Si Si Si O O O O O Si Si Si O O O O O O Si Si Si O O O Si O O O O Si O O O O Si O O O O Si Si O O Si Si O O Si O O O O O Si Si Si Si O O O Si O O O Si O O Hf O O Hf O Hf O O O Hf O Hf O O O O Hf O Hf Hf Hf Hf O O O O O O Hf O O O Hf O Hf O O O O Hf O O Hf Hf O O O Hf O O Hf O Hf O O O Hf Hf O O O Hf Hf O O O O Hf O O La Lu O La O O O O O O O O La O La Lu O Lu O Lu O O O O La O La Lu Lu O", "tags": "101110011011010001010010011000100001011110010000100011110011111001010101211122122221221112212111211211222111121122221212211221122111221221112221111111111111111111111111111111", "positions_angstrom": [[7.886, 2.74, 9.772], [5.072, 6.774, 6.647], [5.276, 6.645, 10.24], [9.353, 5.64, 12.654], [9.29, 3.272, 19.202], [7.881, 7.636, 6.31], [1.552, 8.604, 6.652], [6.213, 9.011, 10.986], [4.49, 5.286, 9.85], [4.148, 9.952, 6.484], [0.376, 7.146, 13.478], [2.713, 7.914, 11.435], [2.979, 3.093, 6.554], [3.468, 2.236, 12.855], [3.766, 5.393, 8.376], [9.77, 1.144, 8.741], [4.413, 2.364, 6.785], [5.595, 7.681, 15.982], [8.202, 1.289, 9.145], [3.324, 5.216, 10.996], [1.189, 4.68, 8.136], [5.832, 3.13, 6.477], [1.247, 2.168, 14.518], [2.469, 7.542, 7.516], [9.342, 5.638, 5.588], [1.184, 8.194, 10.745], [3.606, 0.772, 12.132], [9.357, 4.074, 6.035], [6.7, 7.83, 8.501], [0.802, 9.751, 7.516], [1.08, 6.862, 9.822], [0.252, 5.694, 8.997], [4.373, 0.968, 5.937], [9.897, 6.681, 7.996], [2.63, 5.498, 6.054], [7.846, 6.863, 10.718], [3.447, 0.871, 8.938], [6.164, 1.805, 11.441], [0.843, 9.672, 10.055], [5.438, 3.98, 9.996], [2.912, 4.069, 14.677], [7.42, 2.819, 6.757], [1.883, 1.278, 8.755], [3.95, 6.622, 13.269], [0.444, 3.66, 5.947], [4.423, 2.023, 8.374], [1.805, 4.212, 6.679], [0.62, 0.262, 8.755], [4.967, 10.468, 12.646], [3.784, 10.035, 8.077], [9.432, 7.019, 6.456], [6.34, 7.835, 6.924], [3.776, 1.581, 15.412], [9.723, 5.055, 10.093], [6.546, 7.662, 10.126], [0.23, 8.158, 12.046], [8.34, 2.939, 5.349], [7.462, 1.465, 7.69], [7.417, 4.386, 11.584], [3.678, 0.742, 10.521], [2.897, 6.356, 12.057], [8.597, 5.494, 11.229], [6.652, 0.086, 11.533], [3.541, 6.37, 7.102], [8.438, 3.956, 7.433], [7.745, 0.178, 10.194], [2.795, 9.296, 5.779], [6.683, 3.195, 10.733], [5.598, 9.187, 6.359], [1.504, 8.138, 14.387], [0.24, 7.899, 5.913], [2.841, 2.453, 14.388], [7.755, 3.032, 23.633], [9.266, 3.72, 14.724], [3.065, 6.488, 21.192], [9.439, 8.473, 22.05], [7.755, 10.033, 23.633], [3.917, 1.278, 24.13], [5.254, 9.072, 15.236], [1.251, 6.527, 25.225], [7.799, 1.28, 25.59], [10.283, 6.529, 23.831], [10.282, 3.029, 23.833], [0.232, 10.101, 21.664], [2.546, 4.778, 25.601], [1.252, 3.027, 25.226], [5.284, 2.362, 18.566], [1.023, 8.418, 17.353], [9.336, 1.09, 22.036], [7.798, 4.78, 25.588], [6.506, 3.027, 25.22], [10.022, 6.024, 18.958], [9.169, 4.778, 24.117], [8.212, 6.4, 18.129], [8.759, 2.829, 21.065], [3.38, 10.102, 21.133], [0.105, 1.278, 25.646], [1.235, 5.679, 20.909], [6.008, 3.466, 15.207], [5.359, 1.277, 25.651], [7.582, 0.133, 12.866], [3.804, 8.27, 21.986], [1.252, 10.027, 25.226], [0.105, 4.779, 25.647], [2.505, 6.531, 23.644], [0.343, 3.219, 21.188], [2.293, 2.937, 21.571], [5.382, 10.314, 20.633], [4.809, 6.161, 18.368], [10.281, 10.027, 23.834], [1.7, 0.925, 21.445], [6.614, 5.12, 18.953], [5.03, 10.028, 23.838], [6.506, 6.526, 25.219], [2.546, 1.281, 25.602], [5.358, 8.276, 25.651], [6.512, 3.472, 17.157], [9.169, 1.278, 24.118], [4.021, 1.606, 21.812], [2.504, 3.032, 23.642], [7.756, 6.532, 23.632], [6.766, 5.512, 20.958], [2.98, 6.482, 19.034], [2.546, 8.28, 25.599], [3.918, 8.277, 24.128], [9.554, 0.283, 15.153], [0.568, 4.26, 19.359], [5.359, 4.777, 25.65], [7.798, 8.279, 25.587], [2.501, 3.346, 19.647], [1.174, 9.792, 18.739], [5.624, 1.88, 20.417], [0.104, 8.276, 25.648], [5.03, 3.028, 23.838], [10.299, 2.342, 12.112], [6.506, 10.026, 25.22], [9.169, 8.278, 24.117], [5.062, 6.417, 20.497], [6.616, 3.537, 21.13], [8.756, 4.907, 21.764], [5.03, 6.527, 23.836], [3.917, 4.777, 24.129], [2.504, 10.034, 23.643], [7.879, 7.088, 20.185], [6.296, 1.022, 14.704], [0.302, 3.929, 13.35], [7.401, 1.787, 16.657], [10.196, 0.389, 12.826], [7.507, 1.305, 20.322], [0.97, 0.915, 17.651], [2.402, 10.378, 12.746], [4.108, 6.917, 16.287], [1.429, 5.971, 12.649], [8.046, 4.827, 16.886], [1.127, 4.018, 17.44], [3.572, 4.685, 21.98], [1.689, 6.239, 16.637], [9.438, 7.796, 14.064], [7.532, 9.619, 21.008], [8.582, 5.829, 14.862], [1.622, 8.861, 20.729], [3.52, 8.781, 13.666], [6.173, 7.532, 17.564], [4.721, 5.116, 14.89], [3.048, 10.494, 19.174], [9.929, 9.992, 19.829], [6.41, 6.595, 15.078], [4.637, 4.566, 17.174], [9.805, 2.273, 16.379], [0.317, 5.934, 14.826], [2.978, 2.174, 17.657], [10.132, 8.883, 15.706], [9.887, 6.625, 21.128], [8.845, 7.453, 16.644]]}, "structure_after_r2SCAN": {"cell_angstrom": [10.5, 10.5, 31.0], "elements": "O O O O O O Si O Si Si Si O O O O O Si Si Si O O O O O O Si Si Si O O O Si O O O O Si O O O O Si O O O O Si Si O O Si Si O O Si O O O O O Si Si Si Si O O O Si O O O Si O O Hf O O Hf O Hf O O O Hf O Hf O O O O Hf O Hf Hf Hf Hf O O O O O O Hf O O O Hf O Hf O O O O Hf O O Hf Hf O O O Hf O O Hf O Hf O O O Hf Hf O O O Hf Hf O O O O Hf O O La Lu O La O O O O O O O O La O La Lu O Lu O Lu O O O O La O La Lu Lu O", "tags": "101110011011010001010010011000100001011110010000100011110011111001010101211122122221221112212111211211222111121122221212211221122111221221112221111111111111111111111111111111", "positions_angstrom": [[7.905, 2.738, 9.773], [5.072, 6.774, 6.647], [5.281, 6.612, 10.236], [9.368, 5.625, 12.553], [9.296, 3.126, 18.887], [7.881, 7.636, 6.31], [1.552, 8.604, 6.652], [6.187, 8.987, 10.953], [4.502, 5.258, 9.83], [4.148, 9.952, 6.484], [0.369, 7.095, 13.389], [2.735, 7.897, 11.369], [2.979, 3.093, 6.554], [3.425, 2.227, 12.673], [3.766, 5.393, 8.376], [9.77, 1.144, 8.741], [4.413, 2.364, 6.785], [5.621, 7.608, 15.856], [8.202, 1.289, 9.145], [3.33, 5.17, 10.963], [1.189, 4.68, 8.136], [5.832, 3.13, 6.477], [1.238, 2.131, 14.347], [2.469, 7.542, 7.516], [9.342, 5.638, 5.588], [1.206, 8.189, 10.706], [3.625, 0.721, 12.086], [9.357, 4.074, 6.035], [6.7, 7.83, 8.501], [0.802, 9.751, 7.516], [1.088, 6.854, 9.797], [0.252, 5.694, 8.997], [4.373, 0.968, 5.937], [9.897, 6.681, 7.996], [2.63, 5.498, 6.054], [7.851, 6.865, 10.674], [3.447, 0.871, 8.938], [6.172, 1.792, 11.415], [0.848, 9.674, 10.045], [5.447, 3.952, 9.947], [2.917, 4.036, 14.51], [7.42, 2.819, 6.757], [1.883, 1.278, 8.755], [3.95, 6.596, 13.198], [0.444, 3.66, 5.947], [4.423, 2.023, 8.374], [1.805, 4.212, 6.679], [0.62, 0.262, 8.755], [5.005, 10.458, 12.596], [3.784, 10.035, 8.077], [9.432, 7.019, 6.456], [6.34, 7.835, 6.924], [3.767, 1.519, 15.195], [9.706, 5.026, 10.046], [6.532, 7.644, 10.11], [0.242, 8.147, 11.991], [8.34, 2.939, 5.349], [7.462, 1.465, 7.69], [7.392, 4.394, 11.552], [3.711, 0.648, 10.487], [2.9, 6.339, 11.985], [8.574, 5.486, 11.158], [6.625, 0.057, 11.474], [3.541, 6.37, 7.102], [8.438, 3.956, 7.433], [7.704, 0.152, 10.134], [2.795, 9.296, 5.779], [6.68, 3.18, 10.708], [5.598, 9.187, 6.359], [1.502, 8.063, 14.306], [0.24, 7.899, 5.913], [2.83, 2.425, 14.209], [7.707, 2.82, 23.332], [9.249, 3.626, 14.494], [3.056, 6.283, 20.936], [9.432, 8.279, 21.764], [7.706, 9.821, 23.332], [3.868, 1.066, 23.829], [5.292, 9.027, 15.167], [1.203, 6.315, 24.924], [7.75, 1.068, 25.289], [10.235, 6.317, 23.53], [10.234, 2.817, 23.532], [0.246, 9.902, 21.404], [2.497, 4.566, 25.3], [1.203, 2.815, 24.924], [5.261, 2.214, 18.315], [1.042, 8.27, 17.16], [9.316, 0.881, 21.733], [7.75, 4.568, 25.287], [6.457, 2.815, 24.919], [10.038, 5.868, 18.722], [9.12, 4.566, 23.816], [8.218, 6.264, 17.927], [8.766, 2.622, 20.735], [3.411, 9.902, 20.833], [0.057, 1.066, 25.345], [1.23, 5.468, 20.681], [6.054, 3.377, 15.014], [5.31, 1.065, 25.35], [7.618, 0.07, 12.761], [3.787, 8.068, 21.706], [1.203, 9.815, 24.925], [0.056, 4.567, 25.346], [2.456, 6.319, 23.343], [0.338, 2.994, 20.883], [2.287, 2.726, 21.272], [5.412, 10.112, 20.349], [4.809, 6.032, 18.169], [10.233, 9.815, 23.533], [1.704, 0.723, 21.113], [6.61, 4.951, 18.718], [4.981, 9.816, 23.537], [6.457, 6.314, 24.918], [2.498, 1.069, 25.301], [5.31, 8.064, 25.35], [6.519, 3.39, 16.973], [9.12, 1.066, 23.817], [4.017, 1.392, 21.528], [2.455, 2.82, 23.341], [7.708, 6.319, 23.332], [6.756, 5.304, 20.727], [2.968, 6.314, 18.811], [2.498, 8.068, 25.298], [3.869, 8.065, 23.827], [9.457, 0.222, 14.996], [0.581, 4.108, 19.099], [5.31, 4.565, 25.35], [7.749, 8.067, 25.286], [2.518, 3.213, 19.385], [1.191, 9.653, 18.501], [5.635, 1.679, 20.128], [0.056, 8.064, 25.346], [4.981, 2.815, 23.537], [10.327, 2.262, 11.912], [6.457, 9.814, 24.919], [9.121, 8.065, 23.816], [5.056, 6.209, 20.28], [6.612, 3.327, 20.844], [8.755, 4.68, 21.491], [4.982, 6.315, 23.535], [3.868, 4.565, 23.828], [2.455, 9.822, 23.342], [7.866, 6.896, 19.968], [6.436, 0.914, 14.594], [0.299, 3.857, 13.144], [7.429, 1.712, 16.56], [10.218, 0.334, 12.699], [7.522, 1.139, 19.946], [0.967, 0.762, 17.401], [2.439, 10.323, 12.719], [4.137, 6.848, 16.119], [1.427, 5.95, 12.549], [8.07, 4.722, 16.667], [1.154, 3.877, 17.198], [3.569, 4.468, 21.706], [1.734, 6.117, 16.411], [9.428, 7.745, 13.964], [7.592, 9.434, 20.612], [8.568, 5.742, 14.694], [1.622, 8.68, 20.464], [3.523, 8.734, 13.66], [6.188, 7.431, 17.43], [4.764, 5.027, 14.716], [3.089, 10.298, 18.89], [9.926, 9.814, 19.569], [6.424, 6.536, 14.926], [4.631, 4.466, 16.951], [9.804, 2.224, 16.208], [0.291, 5.86, 14.692], [2.978, 2.035, 17.396], [10.096, 8.832, 15.595], [9.883, 6.418, 20.89], [8.8, 7.421, 16.523]]}, "run_times": ["melt and quench of 2 cells with the learned potential PET-MAD, 64 runs (174 atoms): 2,757 to 5,370 s each on 4 vCPUs (AMD EPYC, Intel Xeon).", "r²SCAN relaxation, 128 runs (174 atoms): 119 to 1,285 s each on 16 vCPUs (AMD EPYC, Intel Xeon).", "HSE06 single point, 3 runs (174 atoms): 583 to 1,109 s each on 16 vCPUs (AMD EPYC, Intel Xeon)."]}